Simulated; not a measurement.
{"formula": "SrMn2PN2", "space_group": "P2_1", "property": "electric field gradients and quadrupole couplings", "method": {"name": "r²SCAN", "program": "dft", "known_error": "In our tests on 74 crystals, none a known magnet or with a U, 83 quadrupole couplings lay typically 10% from the measured ones, but small ones can be far off, and in four salts with nearly degenerate d orbitals Fe's Mössbauer splittings were mostly 1.6 to 3 times too large."}, "notes": ["The gradients are for atoms at rest. Vzz is the tensor's principal value of largest size. A coupling is the size of eQVzz/h, for the isotope's tabulated quadrupole moment Q (Stone, IAEA, INDC(NDS)-0833, 2021). A site's number counts its element's sites in the structure's order.", "The gradients are those of the magnetic state, whose order, uneven filling of the orbitals or slight distortion can give a site a gradient or an asymmetry that the structure's symmetry forbids. Where it makes a site's atoms differ, the largest is given. An NQR line leaves out the hyperfine field of that order, which would split it.", "The remaining notes are on the crystal's structure and ground state.", "r²SCAN can give a metal moments that are too large, or that the real one lacks, and can choose the wrong order."], "caution": "Some of these results are doubtful; see the notes after them.", "values": {"sites": {"Sr": {"Vzz_1e21_V_per_m2": 7.15, "asymmetry": 0.47, "isotope": "87Sr", "quadrupole_coupling_size_MHz": 52.7, "highest_NQR_line_MHz": 8.62}, "Mn1": {"Vzz_1e21_V_per_m2": -6.4, "asymmetry": 0.2, "Vzz_axis": "at 34° to its shortest bond (to N)", "isotope": "55Mn", "quadrupole_coupling_size_MHz": 51.1, "highest_NQR_line_MHz": 15.2}, "Mn2": {"Vzz_1e21_V_per_m2": -3.33, "asymmetry": 0.44, "Vzz_axis": "along b", "isotope": "55Mn", "quadrupole_coupling_size_MHz": 26.5, "highest_NQR_line_MHz": 7.69}, "P": {"Vzz_1e21_V_per_m2": -3.53, "asymmetry": 0.58}, "N1": {"Vzz_1e21_V_per_m2": 2.28, "asymmetry": 0.7, "isotope": "14N", "quadrupole_coupling_size_MHz": 1.12, "highest_NQR_line_MHz": 1.04}, "N2": {"Vzz_1e21_V_per_m2": 2.36, "asymmetry": 0.64, "isotope": "14N", "quadrupole_coupling_size_MHz": 1.17, "highest_NQR_line_MHz": 1.06}}}, "structure": {"cell": {"a": 6.276, "b": 5, "c": 7.418, "beta": 114.24}, "sites": [["Sr", "2a", 0.1764, 0, 0.3529], ["Mn", "2a", 0.3978, 0.4732, 0.8059], ["Mn", "2a", 0.4022, 0.9732, 0.8189], ["P", "2a", 0.2751, 0.7213, 0.0097], ["N", "2a", 0.1945, 0.2092, 0.6836], ["N", "2a", 0.4615, 0.7397, 0.672]], "relaxed_in": "r²SCAN", "starting_structure": "a calculated one from the Alexandria database"}, "ground_state": {"method": "r²SCAN", "program": "dft", "energy_above_hull_meV_per_atom": 269, "magnetic_order": "ferrimagnetic"}, "notes_on_the_results": {"notes": ["By Löwdin's projections, Mn1's d orbitals hold 5.69 electrons, and dxy + dx²−y² − (dxz + dyz)/2 − dz² is +0.12, with z along the axis of Vzz; Mn2's d orbitals hold 5.76 electrons, and dxy + dx²−y² − (dxz + dyz)/2 − dz² is +0.12, with z along the axis of Vzz. These counts move charge from anions to cations, so they compare only between sites with like neighbours, and to about 0.03 electron. A positive imbalance makes Vzz more positive, but uneven p orbitals, which aren't counted, often outweigh it.", "At Sr, P, N1 and N2, a coarser mesh of k-points may change the gradient by up to a quarter, or by 0.04 × 10²¹ V/m² where it is small.", "The remaining notes are on the crystal's structure and ground state.", "The crystal's relaxation moved far from the starting structure.", "The crystal's relaxation began in space group P2_1/m with 12 atoms in the primitive cell, and didn't keep that symmetry.", "Without a U, r²SCAN may turn an insulating nitride with moments into a metal: in our tests HSE06 opened a gap of over 0.3 eV in 12 of 40 such metals."]}, "run_times": {"this_property": ["r²SCAN single point with electric field gradients, 2 runs (12 atoms, spin-polarised): 3.1 min (420 k-points) and 5.2 min (882 k-points) on 16 vCPUs (Intel Xeon).", "r²SCAN single point (12 atoms, 420 k-points, spin-polarised): 3.2 min on 16 vCPUs (Intel Xeon).", "Together these used 3.1 vCPU-hours."]}}